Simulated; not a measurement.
{"formula": "ZrPt7Ge2", "space_group": "I4/mmm", "property": "optical response and colour of a metal", "method": {"name": "r²SCAN", "program": "dft", "known_error": "In our tests on 21 metals, its reflectance near 633 nm missed the measured one by 4 percentage points in the median, but by 19 to 28 in copper, TiN and AuAl₂, and in an earlier test by 38 in VN."}, "notes": ["The spectrum is that of independent particles, without local fields or spin–orbit coupling. The free electrons' damping isn't calculated, but taken as 0.1 eV. The transitions between bands are smeared by 0.1 eV, and their lifetimes, which would smooth peaks and dips, are left out.", "A reflectance is a flat surface's at normal incidence, and the colour is that of its mirror reflection in daylight. They and ε are means over polarisations. The film is free-standing and has that mean ε, and the sunlight is AM1.5G. The sphere is far smaller than the wavelength, and a value for a range is a mean over photon energy.", "The lowest plasmon is taken as the first energy at which ε₁ rises through zero with an ε₂ under 2, or under 5 if that zero is sharp. The strongest peak of energy loss can lie far higher. Over 8 eV ε₁ often grazes zero, so the plasmon can be many eV wide, and another zero could have counted. Its energy hasn't been tested against measurement."], "structure": {"cell": {"a": 4.029, "c": 20.274}, "sites": [["Zr", "2a", 0, 0, 0], ["Pt", "2b", 0, 0, 0.5], ["Pt", "4d", 0, 0.5, 0.25], ["Pt", "8g", 0, 0.5, 0.0991], ["Ge", "4e", 0, 0, 0.3254]], "relaxed_in": "r²SCAN", "starting_structure": "a guess, made by putting other elements into another crystal's structure, and relaxing or resizing it with learned potentials"}, "values": {"unscreened_plasma_energy_of_free_electrons_eV": 4.23, "least_unscreened_plasma_energy_over_polarisations_eV": 3.83, "polarisation_of_plasmon_and_onset": "across c", "lowest_plasmon_eV": 20.94, "interband_onset_eV": null, "reflectance_percent": {"450 nm": 57, "550 nm": 61, "633 nm": 57, "650 nm": 56}, "permittivity_at_633_nm": {"ε1": 16, "ε2": 34}, "interband_ε2": {"0.5 eV": 26, "0.75 eV": 26, "1 eV": 22, "1.25 eV": 19, "1.5 eV": 23, "2 eV": 36, "3 eV": 19, "5 eV": 10}, "colour_CIELAB": {"L*": 82, "a*": -3, "b*": 2, "C*": 3}, "sunlight_absorbed_by_an_opaque_piece_percent": 44, "daylight_through_a_10_nm_film_percent": 13, "width_of_hyperbolic_range_eV": 0.0, "absorption_of_a_small_sphere_in_water_um2_per_um3": {"400 to 700 nm": 10, "700 to 1350 nm": 4.3}, "mean_interband_ε2_from_800_to_2500_nm": 23}, "ground_state": {"method": "r²SCAN", "program": "dft", "energy_above_hull_meV_per_atom": 0, "magnetic_order": "none"}, "notes_on_the_results": {"notes": ["The free electrons' plasma energy is 4.23 eV (4.4 across c and 3.8 along c). The plasmon is given for light polarised across c, where the crystal conducts best. That polarisation's ε₁ first rises through zero at 0.86 eV, but with an ε₂ of 26 that is too damped to count as a plasmon. The lowest zero that is sharp, or has little loss, is the plasmon at 20.94 eV.", "Up to 8 eV, the mean ε₂ of the transitions between bands has a local peak of 38 at 2.1 eV. For light polarised across c, the ε₂ of the transitions between bands is already over 1 at 0.3 eV, the lowest energy that is looked at, so no onset is given. A clear window, in which it stays under 1 just above the plasmon, is looked for only where the plasmon lies under 5 eV.", "At 633 nm, depending on the polarisation, it reflects 54% across c and 63% along c, a contrast of 9 points.", "The absorption of a small sphere of it in water has no strong, clear peak between 0.5 and 5 eV, but rises to 53 μm² per μm³ by 5 eV. The sphere's plasmon needs ε₁ near −3.5 and a small ε₂.", "From 2.11 eV to 2.99 eV, ε₁ is negative for one polarisation and positive for another, and that is the widest of several such stretches. But to count as hyperbolic it has to be larger in size than ε₂ in both, and no such range is 0.05 eV wide. Within that stretch it comes nearest at 2.22 eV, where ε is 6.2 + 28i across c and −9.8 + 43i along c."]}, "run_times": {"this_property": ["r²SCAN single point with independent-particle optics (10 atoms, 512 k-points, 174 bands, k·p interpolation between the k-points): 2.7 min on 4 vCPUs (AMD EPYC)."]}}